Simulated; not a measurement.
{"material": "PtS₂ on PtSeTe", "family": "stacked monolayers of transition-metal dichalcogenides", "design": {"first": "PtSeTe", "second": "PtS2"}, "what": "The band offsets of one monolayer on another. The barrier for an electron is the second sheet's conduction edge less the first's, and for a hole the first's valence edge less the second's. Where a sheet's two faces are of different elements, the one named last faces the other sheet. A polar sheet's free structure may be given either way up. No sheet's stability was tested. Structures are Cartesian, in Å.", "method": "Each free sheet is relaxed in r²SCAN+rVV10 within its structure type, after a rough relaxation in PBEsol. Its band edges against the vacuum are HSE06's, with r²SCAN's shift by spin–orbit coupling. A slightly strained common cell, relaxed in r²SCAN+rVV10, adds the dipole that joining makes. It stands for a twisted or incommensurate stack, on which the spacing and binding depend. The sheets' mixing of states and screening of each other are left out, as are excitons, and an alloy is one ordered cell. All is in VASP, without spin polarisation.", "check_against_measurements": {"summary": "Five measured barriers for electrons, all between dichalcogenides of Mo, W or Pt, were missed by 0.07 eV on average, and the difference between two that share a sheet by 0.13 eV, against 0.29 for predicting no change. Three are differences of excitons' energies that neglect their binding, so are probably too small (Baranowski 2017, Catanzaro 2023, Zhao 2024), one is converted from a valence offset (Li 2021, with Goryca 2019's gaps), and the only one from tunnelling spectra was missed by 0.26 eV (Zhang 2025). No polar sheet, no sheet of Zr, Hf or Pd, and no gap or binding energy was checked.", "properties": {"barrier for electrons": {"bar": "missed, with only five measured junctions and four independent changes, where it asks for six of each (their error in a change was 0.13 eV, against 0.29 for predicting none)", "least_change_taken_as_resolved": "0.3 eV"}}, "failed": {"barrier for holes": "an error in a change of 1.12 eV, against a bar of 0.35 and 1.07 for predicting no change, mostly through three doubtful measurements among nine"}}, "first": {"name": "PtSeTe", "formula": "PtTeSe", "structure_type": "octahedra, like CdI₂", "edges_against_the_facing_vacuum_eV": {"r2SCAN": {"valence": -4.976, "conduction": -3.849}, "HSE06": {"valence": -5.115, "conduction": -3.682}, "HSE06_with_spin_orbit_shift": {"valence": -4.844, "conduction": -3.713}}, "edges_in_this_cell's_zone": ["Γ", "0.82 Å⁻¹ from Γ"], "gap_eV": 1.131, "least_direct_gap_eV": 1.656, "vacuum_rise_from_far_to_facing_side_eV": -0.883, "before_relaxing": {"symbols": ["Se", "Pt", "Te"], "cell": [[3.6608, 0.0, 0.0], [-1.8304, 3.170346, 0.0], [0.0, 0.0, 17.188142]], "positions": [[-0.0, 2.113564, 7.0], [0.0, 0.0, 8.444454], [1.8304, 1.056782, 10.188142]]}, "relaxed": {"symbols": ["Se", "Pt", "Te"], "cell": [[3.832608, 0.0, 0.0], [-1.916304, 3.319136, 0.0], [0.0, 0.0, 16.727501]], "positions": [[-0.0, 2.212757, 7.0], [-0.0, 0.0, 8.309944], [1.916304, 1.106379, 9.727501]]}}, "second": {"name": "PtS2", "formula": "PtS2", "structure_type": "octahedra, like CdI₂", "edges_against_the_facing_vacuum_eV": {"r2SCAN": {"valence": -6.638, "conduction": -4.574}, "HSE06": {"valence": -7.033, "conduction": -4.344}, "HSE06_with_spin_orbit_shift": {"valence": -6.944, "conduction": -4.323}}, "edges_in_this_cell's_zone": ["0.49 Å⁻¹ from Γ", "0.46 Å⁻¹ from Γ"], "gap_eV": 2.621, "least_direct_gap_eV": 2.742, "vacuum_rise_from_far_to_facing_side_eV": -0.0, "before_relaxing": {"symbols": ["S", "Pt", "S"], "cell": [[3.4463, 0.0, 0.0], [-1.72315, 2.984583, 0.0], [0.0, 0.0, 16.719636]], "positions": [[-0.0, 1.989722, 7.0], [0.0, 0.0, 8.359818], [1.72315, 0.994861, 9.719636]]}, "relaxed": {"symbols": ["S", "Pt", "S"], "cell": [[3.526141, 0.0, 0.0], [-1.76307, 3.053728, 0.0], [0.0, 0.0, 16.491463]], "positions": [[-0.0, 2.035818, 7.0], [-0.0, 0.0, 8.245732], [1.76307, 1.017909, 9.491463]]}}, "alignment": "type II, with electrons in PtS₂ and holes in PtSeTe, 0.75 eV apart", "barriers_from_first_into_second_eV": {"electron": -0.382, "hole": 1.871}, "stack": {"principal_strains": [[0.0104, 0.0104], [-0.0101, -0.0101]], "spacing_A": 3.534, "rigid_binding_meV_per_A2": 15.02, "rise_of_second_sheet_by_the_dipole_eV": 0.229, "before_relaxing": {"symbols": ["Se", "Pt", "Te", "Se", "Pt", "Te", "Se", "Pt", "Te", "Se", "Pt", "Te", "Se", "Pt", "Te", "Se", "Pt", "Te", "Se", "Pt", "Te", "Se", "Pt", "Te", "Se", "Pt", "Te", "Se", "Pt", "Te", "Se", "Pt", "Te", "Se", "Pt", "Te", "Se", "Pt", "Te", "S", "Pt", "S", "S", "Pt", "S", "S", "Pt", "S", "S", "Pt", "S", "S", "Pt", "S", "S", "Pt", "S", "S", "Pt", "S", "S", "Pt", "S", "S", "Pt", "S", "S", "Pt", "S", "S", "Pt", "S", "S", "Pt", "S", "S", "Pt", "S", "S", "Pt", "S", "S", "Pt", "S", "S", "Pt", "S"], "cell": [[13.962346, 0.0, 0.0], [6.981172, 12.091747, 0.0], [0.0, 0.0, 22.710964]], "positions": [[12.351305, 9.611389, 7.0], [10.740265, 11.161613, 8.309944], [10.203252, 8.991299, 9.727501], [16.110398, 8.681255, 7.0], [14.499359, 10.231478, 8.309944], [13.962346, 8.061165, 9.727501], [5.907145, 7.75112, 7.0], [18.258452, 9.301344, 8.309944], [17.721439, 7.13103, 9.727501], [9.666239, 6.820986, 7.0], [8.055199, 8.37121, 8.309944], [7.518186, 6.200896, 9.727501], [13.425332, 5.890851, 7.0], [11.814292, 7.441075, 8.309944], [11.277279, 5.270761, 9.727501], [3.222079, 4.960717, 7.0], [15.573386, 6.510941, 8.309944], [15.036373, 4.340627, 9.727501], [6.981172, 4.030583, 7.0], [5.370133, 5.580806, 8.309944], [4.83312, 3.410493, 9.727501], [10.740266, 3.100448, 7.0], [9.129226, 4.650672, 8.309944], [8.592213, 2.480358, 9.727501], [14.499359, 2.170314, 7.0], [12.888319, 3.720538, 8.309944], [12.351306, 1.550224, 9.727501], [4.296106, 1.240179, 7.0], [2.685066, 2.790403, 8.309944], [2.148053, 0.620089, 9.727501], [8.0552, 0.310045, 7.0], [6.44416, 1.860269, 8.309944], [12.888319, 11.781702, 9.727501], [18.795465, 11.471658, 7.0], [10.203253, 0.930134, 8.309944], [16.647412, 10.851568, 9.727501], [8.592212, 10.541523, 7.0], [0.0, 0.0, 8.309944], [6.444159, 9.921433, 9.727501], [7.291172, 8.231165, 15.710964], [5.545879, 9.23881, 14.465232], [5.545879, 7.22352, 13.219501], [10.781758, 8.231165, 15.710964], [9.036465, 9.23881, 14.465232], [9.036466, 7.22352, 13.219501], [14.272345, 8.231165, 15.710964], [12.527052, 9.23881, 14.465232], [12.527052, 7.22352, 13.219501], [17.762932, 8.231165, 15.710964], [16.017639, 9.23881, 14.465232], [16.017639, 7.22352, 13.219501], [5.545879, 5.208229, 15.710964], [3.800586, 6.215874, 14.465232], [3.800586, 4.200583, 13.219501], [9.036466, 5.208229, 15.710964], [7.291173, 6.215874, 14.465232], [7.291173, 4.200583, 13.219501], [12.527052, 5.208229, 15.710964], [10.781759, 6.215874, 14.465232], [10.781759, 4.200583, 13.219501], [16.017639, 5.208229, 15.710964], [14.272346, 6.215874, 14.465232], [14.272346, 4.200583, 13.219501], [3.800586, 2.185292, 15.710964], [2.055293, 3.192937, 14.465232], [2.055293, 1.177646, 13.219501], [7.291173, 2.185292, 15.710964], [5.54588, 3.192937, 14.465232], [5.54588, 1.177646, 13.219501], [10.781759, 2.185292, 15.710964], [9.036466, 3.192937, 14.465232], [9.036466, 1.177646, 13.219501], [14.272346, 2.185292, 15.710964], [12.527053, 3.192937, 14.465232], [12.527053, 1.177646, 13.219501], [9.036465, 11.254102, 15.710964], [0.31, 0.17, 14.465232], [7.291172, 10.246457, 13.219501], [12.527051, 11.254102, 15.710964], [3.800587, 0.17, 14.465232], [10.781759, 10.246457, 13.219501], [16.017638, 11.254102, 15.710964], [7.291173, 0.17, 14.465232], [14.272345, 10.246457, 13.219501], [19.508225, 11.254102, 15.710964], [10.78176, 0.17, 14.465232], [17.762932, 10.246457, 13.219501]]}, "relaxed": {"symbols": ["Se", "Pt", "Te", "Se", "Pt", "Te", "Se", "Pt", "Te", "Se", "Pt", "Te", "Se", "Pt", "Te", "Se", "Pt", "Te", "Se", "Pt", "Te", "Se", "Pt", "Te", "Se", "Pt", "Te", "Se", "Pt", "Te", "Se", "Pt", "Te", "Se", "Pt", "Te", "Se", "Pt", "Te", "S", "Pt", "S", "S", "Pt", "S", "S", "Pt", "S", "S", "Pt", "S", "S", "Pt", "S", "S", "Pt", "S", "S", "Pt", "S", "S", "Pt", "S", "S", "Pt", "S", "S", "Pt", "S", "S", "Pt", "S", "S", "Pt", "S", "S", "Pt", "S", "S", "Pt", "S", "S", "Pt", "S", "S", "Pt", "S"], "cell": [[13.962346, 0.0, 0.0], [6.981172, 12.091747, 0.0], [0.0, 0.0, 22.769309]], "positions": [[12.353852, 9.611229, 7.0], [10.742279, 11.15675, 8.292493], [10.203131, 8.98663, 9.691008], [16.108176, 8.682288, 7.000666], [14.49835, 10.23088, 8.293822], [13.966604, 8.064444, 9.694639], [5.904762, 7.749548, 7.006957], [18.254136, 9.301568, 8.294785], [17.720121, 7.131497, 9.693674], [9.667413, 6.823445, 7.006477], [8.054258, 8.370293, 8.298288], [7.51712, 6.201723, 9.696744], [13.427038, 5.895918, 7.001423], [11.817404, 7.443591, 8.294649], [11.28388, 5.281421, 9.687855], [3.22447, 4.961147, 7.005669], [15.575623, 6.513875, 8.293967], [15.047803, 4.34329, 9.678936], [6.982571, 4.030062, 7.00736], [5.370957, 5.580699, 8.300602], [4.840288, 3.403517, 9.690711], [10.739036, 3.103952, 7.004643], [9.130236, 4.65319, 8.299545], [8.591686, 2.485548, 9.691498], [14.501662, 2.171291, 7.001832], [12.89061, 3.724552, 8.291165], [12.348366, 1.557602, 9.671636], [4.301605, 1.236219, 7.003222], [2.689056, 2.78765, 8.292914], [2.149661, 0.608123, 9.674287], [8.053821, 0.307719, 7.002706], [6.445043, 1.857555, 8.297608], [12.889539, 11.774177, 9.692756], [18.789613, 11.470004, 7.001731], [10.199974, 0.931294, 8.293182], [16.638287, 10.854822, 9.689321], [8.593317, 10.53756, 7.002593], [-0.002467, -0.002618, 8.288539], [6.431695, 9.918517, 9.682592], [7.298314, 8.227107, 15.756331], [5.550673, 9.237779, 14.489038], [5.550449, 7.224201, 13.213927], [10.787705, 8.226306, 15.753052], [9.042787, 9.238235, 14.488605], [9.037508, 7.222893, 13.213674], [14.272315, 8.23462, 15.750649], [12.527991, 9.239098, 14.479669], [12.51935, 7.219967, 13.212607], [17.764065, 8.234461, 15.75358], [16.017153, 9.238737, 14.48054], [16.012848, 7.22227, 13.212762], [5.545018, 5.213388, 15.754773], [3.798831, 6.220388, 14.484275], [3.791412, 4.207724, 13.220201], [9.033624, 5.203877, 15.755094], [7.29185, 6.215432, 14.483427], [7.288421, 4.199414, 13.21218], [12.522843, 5.210981, 15.758873], [10.78021, 6.213109, 14.484642], [10.775832, 4.188108, 13.222711], [16.016183, 5.22096, 15.758841], [14.268822, 6.218752, 14.486188], [14.260352, 4.197186, 13.235497], [3.801314, 2.192136, 15.760234], [2.052242, 3.19921, 14.499543], [2.053805, 1.190532, 13.242076], [7.283619, 2.183598, 15.754911], [5.542988, 3.196295, 14.484942], [5.543239, 1.186655, 13.215588], [10.771379, 2.178831, 15.762238], [9.03305, 3.1885, 14.486981], [9.039765, 1.169003, 13.219169], [14.270513, 2.189406, 15.769309], [12.523465, 3.190479, 14.500544], [12.533704, 1.168891, 13.24635], [9.047166, 11.250153, 15.763476], [0.313775, 0.169831, 14.506379], [7.305, 10.251666, 13.232784], [12.528607, 11.252193, 15.752651], [3.802672, 0.173444, 14.491108], [10.784511, 10.256625, 13.218191], [16.011316, 11.250003, 15.754466], [7.289183, 0.168592, 14.481701], [14.273361, 10.246626, 13.208648], [19.50832, 11.24813, 15.763861], [10.780759, 0.164417, 14.494245], [17.774961, 10.240478, 13.221272]]}}, "run_times": ["r²SCAN+rVV10 relaxation of a free sheet in VASP, on 8×8 k-points (3 atoms): 278 s on 16 vCPUs (AMD EPYC).", "r²SCAN and HSE06 bands of a free sheet in VASP, on 12×12 k-points (3 atoms): 87 s on 16 vCPUs (Intel Xeon).", "r²SCAN bands of a free sheet with spin–orbit coupling in VASP, on 24×24 k-points (3 atoms): 518 s on 16 vCPUs (AMD EPYC).", "r²SCAN+rVV10 relaxation of a free sheet in VASP, on 9×9 k-points (3 atoms): 196 s on 16 vCPUs (Intel Xeon).", "r²SCAN and HSE06 bands of a free sheet in VASP, on 18×18 k-points (3 atoms): 285 s on 16 vCPUs (AMD EPYC).", "r²SCAN bands of a free sheet with spin–orbit coupling in VASP, on 36×36 k-points (3 atoms): 313 s on 16 vCPUs (AMD EPYC).", "r²SCAN+rVV10 search for the stack's spacing in VASP, on 2×2 k-points (87 atoms): 1,853 s on 60 vCPUs (AMD EPYC).", "r²SCAN+rVV10 relaxation of the stack in VASP, on 2×2 k-points (87 atoms): 3,077 s on 60 vCPUs (AMD EPYC).", "r²SCAN+rVV10 energy and dipole of the stack in VASP, on 2×2 k-points (87 atoms): 570 s on 60 vCPUs (Intel Xeon).", "r²SCAN+rVV10 energy and dipole of the stack's lower sheet in VASP, on 2×2 k-points (39 atoms): 434 s on 60 vCPUs (AMD EPYC).", "r²SCAN+rVV10 energy and dipole of the stack's upper sheet in VASP, on 2×2 k-points (48 atoms): 415 s on 60 vCPUs (Intel Xeon)."]}